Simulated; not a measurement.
{"formula": "ZnInCl3", "space_group": "P1", "property": "electric field gradients and quadrupole couplings", "method": {"name": "r²SCAN+rVV10", "program": "dft", "known_error": "In our tests on 74 crystals, 83 quadrupole couplings of various elements lay typically 10% from the measured ones, and within 25% four times in five, though small ones can be far off."}, "notes": ["The gradients are for atoms at rest. Vzz is the tensor's principal value of largest size. A coupling is the size of eQVzz/h, for the isotope's tabulated quadrupole moment Q (Stone, IAEA, INDC(NDS)-0833, 2021). A site's number counts its element's sites in the structure's order.", "Spin–orbit coupling is left out, which can move the gradients at and beside In. In our tests it moved some heavy elements' by next to nothing, and Bi's in Bi₂Se₃ by over half.", "The remaining notes are on the crystal's structure and ground state.", "The gap of a halide in r²SCAN+rVV10 is typically 25 to 35% too narrow, by our tests."], "caution": "Some of these results are doubtful; see the notes after them.", "values": {"sites": {"Zn1": {"Vzz_1e21_V_per_m2": -3.72, "asymmetry": 0.73, "isotope": "67Zn", "quadrupole_coupling_size_MHz": 11.0, "highest_NQR_line_MHz": 3.04}, "Zn2": {"Vzz_1e21_V_per_m2": 3.28, "asymmetry": 0.9, "isotope": "67Zn", "quadrupole_coupling_size_MHz": 9.67, "highest_NQR_line_MHz": 2.6}, "In1": {"Vzz_1e21_V_per_m2": 2.34, "asymmetry": 0.64, "isotope": "115In", "quadrupole_coupling_size_MHz": 43.7, "highest_NQR_line_MHz": 7.03}, "In2": {"Vzz_1e21_V_per_m2": 3.81, "asymmetry": 0.77, "isotope": "115In", "quadrupole_coupling_size_MHz": 71.1, "highest_NQR_line_MHz": 11.3}, "Cl1": {"Vzz_1e21_V_per_m2": 8.41, "asymmetry": 0.35, "Vzz_axis": "towards a neighbouring Zn", "isotope": "35Cl", "quadrupole_coupling_size_MHz": 16.6, "highest_NQR_line_MHz": 8.48}, "Cl2": {"Vzz_1e21_V_per_m2": 10.9, "asymmetry": 0.08, "Vzz_axis": "towards a neighbouring Zn", "isotope": "35Cl", "quadrupole_coupling_size_MHz": 21.5, "highest_NQR_line_MHz": 10.7}, "Cl3": {"Vzz_1e21_V_per_m2": -10.6, "asymmetry": 0.81, "Vzz_axis": "at 87° to its shortest bond (to Zn)", "isotope": "35Cl", "quadrupole_coupling_size_MHz": 21.0, "highest_NQR_line_MHz": 11.6}, "Cl4": {"Vzz_1e21_V_per_m2": 8.79, "asymmetry": 0.27, "Vzz_axis": "along b (towards a neighbouring Zn)", "isotope": "35Cl", "quadrupole_coupling_size_MHz": 17.4, "highest_NQR_line_MHz": 8.78}, "Cl5": {"Vzz_1e21_V_per_m2": -10.4, "asymmetry": 0.83, "Vzz_axis": "at 87° to its shortest bond (to Zn)", "isotope": "35Cl", "quadrupole_coupling_size_MHz": 20.5, "highest_NQR_line_MHz": 11.4}, "Cl6": {"Vzz_1e21_V_per_m2": 11.4, "asymmetry": 0.6, "Vzz_axis": "towards a neighbouring Zn", "isotope": "35Cl", "quadrupole_coupling_size_MHz": 22.6, "highest_NQR_line_MHz": 11.9}}}, "structure": {"cell": {"a": 6.306, "b": 5.942, "c": 7.115, "alpha": 82.07, "beta": 90.02, "gamma": 87.5}, "sites": [["Zn", "1a", 0, 0, 0], ["Zn", "1a", 0.4996, 0.0463, 0.6944], ["In", "1a", 0.0511, 0.6495, 0.5584], ["In", "1a", 0.5576, 0.5227, 0.1553], ["Cl", "1a", 0.0331, 0.6228, -0.0067], ["Cl", "1a", 0.3067, 0.2214, 0.4524], ["Cl", "1a", 0.3424, 0.1215, 0.9746], ["Cl", "1a", 0.5215, 0.6707, 0.6867], ["Cl", "1a", 0.8391, 0.1666, 0.7198], ["Cl", "1a", 0.8139, 0.087, 0.2444]], "relaxed_in": "r²SCAN+rVV10", "starting_structure": "a calculated one from the Open Quantum Materials Database"}, "ground_state": {"method": "r²SCAN+rVV10", "program": "dft", "energy_above_hull_meV_per_atom": 11, "magnetic_order": "none"}, "notes_on_the_results": {"notes": ["By Löwdin's projections, Cl2's p orbital along the axis of Vzz holds 1.77 electrons, and the two across it 1.89 each on average; Cl3's p orbital along the axis of Vzz holds 1.95 electrons, and the two across it 1.83 each on average; Cl6's p orbital along the axis of Vzz holds 1.77 electrons, and the two across it 1.90 each on average. These counts move charge from anions to cations, so they compare only between sites with like neighbours, and to about 0.03 electron. In our tests an imbalance of under 0.2 electron followed the gradient poorly.", "Where the asymmetry is near 1, Vzz's sign and axis say little.", "The remaining notes are on the crystal's structure and ground state.", "The crystal's relaxation moved far from the starting structure."]}, "run_times": {"this_property": ["r²SCAN+rVV10 single point with electric field gradients (10 atoms, 160 k-points): 20 s on 16 vCPUs (Intel Xeon).", "r²SCAN+rVV10 single point (10 atoms, 160 k-points): 13 s on 16 vCPUs (AMD EPYC).", "Together these used 8.8 vCPU-minutes."]}}